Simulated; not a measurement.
{"film": "amorphous In–Hf–Zn oxide (In:Hf:Zn = 3:1:2)", "defect": "one added H", "series": "Added H atoms in amorphous In–Hf–Zn oxide (In:Hf:Zn = 3:1:2), from site to site", "method": "Plane-wave PAW DFT in our DFT code, at the one k-point (¼, ¼, ¼) and at the film's own fixed lattice. r²SCAN found the structures, with the middle of a smooth cutoff at 330 eV in the searches and then at 540 eV. HSE06, DD-PBE0 and HISS are single points at those structures, at 510 eV. DD-PBE0 has 1/ε∞ = 0.251 of exact exchange, by the film's calculated ε∞, and HISS is a double range-separated hybrid. An even number of electrons was relaxed without spin, and then tested for a lower magnetic state in r²SCAN, but in the hybrids only at saddles with a narrow gap. \"HSE06, relaxed\" is no single point, but has each structure converged again in HSE06. At each charge DFT relaxed starting structures about the site, and for a full shell that stayed there a learned potential proposed more. The lowest form at the site was taken, which needn't be the lowest in the cell. Where hops were searched, it then settled, step by step, into any lower minimum that it reaches with its electrons kept, either over less than 0.2 eV or, if that minimum is no hop away, by a way no higher than its lowest hop. Values are for the settled form unless they say otherwise. H was searched throughout one sphere, of radius 3.5 Å about an O, so its forms lie at different places. At +1 it's a hydroxyl. At −1 it was searched as H⁻ on metal, and separately as a hydroxyl beside two electrons that metals trap within 4.2 Å of the H, and a level takes the lower of those in each method unless it says otherwise. That second search mostly began by drawing two metals together as the O between them made way, or by making room for a lone pair on any Sn, Sb or Ge. It had no learned potential, hops or settling, so how fast its form arises is unknown, and charge 0 wasn't started from it. A hop moves an O or H by over 1.5 Å to another site, or changes what an H is bonded to. It keeps any trapped electrons at every minimum and saddle on its way, and in r²SCAN has a barrier back of at least 0.15 eV. Its barrier is r²SCAN's highest saddle over the start, with no zero-point energy or correction for images. Where it has several, those within 0.1 eV of that one were tested too, and some lower ones, as where its prefactor is large. Its rate adds the waiting time over any of them that lengthens the wait by a quarter or more in some method. An untested one may still be the slowest. A rate is along that one way, and counts no time in any minimum but the start. A hop's end may fall further. A single hop may be undone, so these aren't the activation energies of diffusion. Climbing-image nudged elastic bands (NEBs) ran towards the likeliest neighbouring minima. A saddle was sought at each hump, and any that converged was relaxed down both sides, until saddles, or NEBs with no hump, joined the two ends, or a few rounds had run. The lowest hops found are given, with each sort of end in turn. Rates are from harmonic transition-state theory with quantum modes and no thermal expansion, times Skodje and Truhlar's tunnelling factor for a parabolic barrier. A prefactor is one saddle's rate divided by exp(−barrier/kT), so it includes the zero-point energy, which the barrier leaves out. Every method's rate has r²SCAN's prefactor, in which any other mode within 15 cm⁻¹ of zero counts as 15. The modes are the whole cell's, at the lower cutoff. Structures and charges are r²SCAN's. A metal counts as bonded to O and to H within 2.65 and 2.45 Å for In, 2.75 and 2.45 Å for Hf and 2.5 and 2.25 Å for Zn. A bond to O is broken or made if it passes that by 0.15 Å on both sides. Coordinates are in Å from the O, the vacant site, the H or the middle of two H.", "film's_making": "The film is modelled by 6 cubic and periodic cells of 145 atoms, with no surface and no hydrogen of their own. They're fully oxidised (In at +3, Hf at +4, Zn at +2), so no cation dopes them, and they have no carriers. A learned potential cooled each from a melt, at 30 K/ps from 1,900 to 700 K, at no pressure. Its cations began mixed at random, and cells so small can't show whether they would separate. 1 more of this film's cells was dropped for beginning to crystallise. r²SCAN relaxed the cells to zero pressure, though a cube keeps a shear stress, mostly of 1 to 2 GPa, and aged them: it put a vacancy (neutral, and +2) or a proton at each O, or a hydride beside each metal atom, relaxed, undid that and relaxed again, and kept forms that were over 0.04 eV lower with no O–O or metal–metal bond. A wider search can still find lower ones. A sputtered or ALD film isn't made so, and its structure may differ.", "known_errors": "A random sample of defects was repeated, across some tens of amorphous oxides of In or Sn with various other cations. At the same structures, 55 r²SCAN barriers differed in VASP by 0.04 eV (root mean square; 5% of their mean). Against the RPA at the same structures, 227 barriers differed by 14% of their mean in r²SCAN, 8% in HSE06, 7% in DD-PBE0 and 18% in HISS (root mean squares). On average r²SCAN's were 7% lower, and HISS's 7% higher. The following tests are of the same methods in amorphous In–Ga–Zn oxides, and not in this film. At 34 sites r²SCAN's search was repeated with twice the effort and another seed. Of their 50 lowest barriers, 37 stayed within 0.05 eV. The rest moved by a median of 24%, and three several-fold, mostly as the defect began in another form. At the full cutoff and with opposite finite differences, 12 hops' r²SCAN prefactors moved by 0.08 of a decade (root mean square; 20%), but the harmonic approximation itself wasn't tested. Converged again in cells eight times as large, in r²SCAN at the lower cutoff, 61 barriers moved by 0.10 eV (root mean square; 12% of their mean), and most where the defect rearranges the film widely. Nine more had saddles whose filled level lay over r²SCAN's conduction edge or within 0.3 eV of it, and at least four of those ionised. Even with their electrons kept at the defect, the nine fell by 25% on average (17% in HSE06 at those structures), and two by over 75%. ", "lab_check": "Nothing that this method gives for defects in this film has been checked against measurements. Against six measured amorphous oxides with Sn or Mg, HSE06's gaps were on average 31% too narrow, and HISS's and DD-PBE0's 12 and 15% off (root mean squares). What follows is of the same method in oxides of In, Ga and Zn alone. We found no measurement of single hops in a film, or of H⁻'s, so only H⁺'s long-range diffusion was tested. For H⁺ in crystalline In₂O₃, HSE06's diffusivity at 450 °C was 6 times the measured one, within our bar of 30 times, but its activation energy was 44% (0.21 eV) too high, which misses our bar of 25%. In amorphous InGaZnO₄, HSE06's diffusivity (a geometric mean of eight cells) was off from four measured ones by a factor of 12 (from the logarithms' root mean square), within the bar of 30, being about 12 times too low at 100 °C and 19 times too high at 400. Its activation energy was 54% (0.44 eV) over the slope through those four, which misses the bar of 25%, and the other methods' were 46 to 68% over. The search was widened after the first comparison, in which HSE06 had a factor of 14 and 61%. The four are from one study, by way of a later paper's figure, of films rich in H whose ratio we took to be 1:1:1, and don't lie on one line: deuterium's slope up to 200 °C is 0.89 eV, and H's from 300 °C is 1.29. In crystalline ZnO, where we set no bar as measured slopes disagree, HSE06's diffusivity at 300 °C was about 85 times two measured ones, which traps may lower. Models of films' anneals and transistors' drift that were built on like calculations have missed their tests against measurements.", "cell": {"atoms": "In30 Hf10 Zn20 O85", "side_Å": 12.21, "film's_density_g/cm³": 7.16}, "site": "cell 5, site 66, an O that was chosen at random, apart from its cell's others", "charges": [{"charge": "+1", "start": {"hydrogen_is": "a hydroxyl", "hydrogen": [{"nearest_O_Å": 0.969, "next_O_Å": 2.13, "between_those_O_Å": 2.75, "nearest_O's_metals": "Zn at 2.08 Å (6 O), In at 2.11 Å (6 O), In at 2.15 Å (6 O)", "Bader_charge_e": 0.57}]}, "search": "20 relaxations at neighbouring places, 24 NEBs and 31 saddles", "hops": [{"hop": "the proton moves to another O", "saddles_on_the_way": 1, "H_moves_Å": [2.4], "film's_change": {"furthest_move": "O by 0.55 Å", "move_over_0.5_Å": "1 O", "bonds_broken": "1 Zn–O", "bonds_made": "1 In–O"}, "saddle": {"its_unstable_mode_moves_most": "H", "hydrogen": [{"nearest_O_Å": 1.158, "next_O_Å": 1.3, "between_those_O_Å": 2.4, "nearest_O's_metals": "Zn at 2.04 Å (4 O), In at 2.09 Å (5 O), In at 2.28 Å (6 O), Zn at 2.40 Å (5 O)", "Bader_charge_e": 0.61}], "atoms_within_3.5_Å_of_the_moving_H_xyz": "H 0.00 0.00 0.00; O -0.64 0.65 -0.71; O 0.85 -0.23 0.95; In 0.54 1.84 0.84; O -0.46 -2.12 -0.62; Zn -0.62 -0.84 -2.11; In 0.05 -2.01 1.70; Zn -2.27 -1.62 0.01; O 1.53 2.22 -0.96; O -1.96 -1.00 1.94; In -2.46 1.67 -0.80; Zn 0.26 2.03 -2.45; Zn 2.80 -0.40 1.70; O -0.28 1.62 2.88; O -3.30 -0.36 -0.86; O 0.31 0.28 -3.43", "imaginary_wavenumber_cm⁻¹": 845}, "end": {"hydrogen_is": "a hydroxyl", "hydrogen": [{"nearest_O_Å": 0.993, "next_O_Å": 1.82, "between_those_O_Å": 2.81, "nearest_O's_metals": "In at 2.07 Å (5 O), In at 2.15 Å (6 O), Zn at 2.15 Å (4 O)", "Bader_charge_e": 0.6}]}, "end_over_the_start_eV": {"r²SCAN": 0.46, "HSE06": 0.49, "DD-PBE0": 0.49, "HISS": 0.53, "HSE06, relaxed": 0.49}, "barrier_eV": {"r²SCAN": 0.72, "HSE06": 0.76, "DD-PBE0": 0.76, "HISS": 0.85, "HSE06, relaxed": 0.76}, "barrier's_range_across_methods": {"eV": 0.12, "percent_of_their_mean": 16}, "zero-point_change_eV": -0.14, "rates": {"100 °C": {"prefactor_THz": 580.0, "log10_of_the_rate_per_second": {"r²SCAN": 5.0, "HSE06": 4.6, "DD-PBE0": 4.5, "HISS": 3.4, "HSE06, relaxed": 4.6}, "range_in_decades": 1.6, "H's_rate_over_D's": 4.5}, "250 °C": {"prefactor_THz": 150.0, "log10_of_the_rate_per_second": {"r²SCAN": 7.2, "HSE06": 6.9, "DD-PBE0": 6.8, "HISS": 6.0, "HSE06, relaxed": 6.9}, "range_in_decades": 1.2, "H's_rate_over_D's": 2.9}, "400 °C": {"prefactor_THz": 76.0, "log10_of_the_rate_per_second": {"r²SCAN": 8.5, "HSE06": 8.2, "DD-PBE0": 8.2, "HISS": 7.6, "HSE06, relaxed": 8.2}, "range_in_decades": 0.9, "H's_rate_over_D's": 2.3}}}, {"hop": "the proton moves to another O", "saddles_on_the_way": 2, "at_the_highest": "H turns on its O", "H_moves_Å": [3.3], "film's_change": {"furthest_move": "O by 0.60 Å", "move_over_0.5_Å": "1 O", "bonds_made": "1 Zn–O"}, "saddle": {"its_unstable_mode_moves_most": "H", "hydrogen": [{"nearest_O_Å": 0.976, "next_O_Å": 2.04, "between_those_O_Å": 2.8, "nearest_O's_metals": "In at 2.12 Å (6 O), In at 2.13 Å (6 O), Zn at 2.34 Å (6 O)", "Bader_charge_e": 0.57}], "atoms_within_3.5_Å_of_the_moving_H_xyz": "H 0.00 0.00 0.00; O 0.97 -0.08 0.11; O -1.60 -0.89 0.90; In 0.82 1.98 -0.38; In 0.41 -2.04 0.69; O -0.40 1.06 -1.90; O -0.02 1.78 1.76; O -0.12 -1.92 -1.62; Zn -1.94 -1.40 -1.05; In -0.86 0.00 2.96; Zn -0.25 -0.55 -3.04; O 0.71 -1.44 2.76; Zn 3.21 -0.24 0.74; Zn 1.84 1.61 2.27; O 2.49 -2.25 0.30; O 2.89 1.89 0.52", "imaginary_wavenumber_cm⁻¹": 421}, "end": {"hydrogen_is": "a hydroxyl", "hydrogen": [{"nearest_O_Å": 0.974, "next_O_Å": 2.15, "between_those_O_Å": 2.92, "nearest_O's_metals": "Zn at 2.23 Å (5 O), In at 2.24 Å (6 O), Hf at 2.32 Å (6 O)", "Bader_charge_e": 0.57}]}, "end_over_the_start_eV": {"r²SCAN": 0.57, "HSE06": 0.53, "DD-PBE0": 0.53, "HISS": 0.52, "HSE06, relaxed": 0.53}, "barrier_eV": {"r²SCAN": 0.74, "HSE06": 0.73, "DD-PBE0": 0.73, "HISS": 0.72, "HSE06, relaxed": 0.73}, "barrier's_range_across_methods": {"eV": 0.02, "percent_of_their_mean": 3}, "zero-point_change_eV": -0.02, "other_saddles_that_slow_it": [{"over_r²SCAN's_highest_eV": {"r²SCAN": -0.08, "HSE06": -0.1, "DD-PBE0": -0.09, "HISS": -0.06}, "imaginary_wavenumber_cm⁻¹": 324, "zero-point_change_eV": -0.08, "prefactor_THz": {"100 °C": 34.0, "250 °C": 16.0, "400 °C": 10.0}}], "rates": {"100 °C": {"prefactor_THz": 11.0, "log10_of_the_rate_per_second": {"r²SCAN": 3.0, "HSE06": 3.2, "DD-PBE0": 3.2, "HISS": 3.3, "HSE06, relaxed": 3.2}, "range_in_decades": 0.3, "H's_rate_over_D's": 1.5}, "250 °C": {"prefactor_THz": 10.0, "log10_of_the_rate_per_second": {"r²SCAN": 5.8, "HSE06": 6.0, "DD-PBE0": 5.9, "HISS": 6.0, "HSE06, relaxed": 6.0}, "range_in_decades": 0.2, "H's_rate_over_D's": 1.5}, "400 °C": {"prefactor_THz": 10.0, "log10_of_the_rate_per_second": {"r²SCAN": 7.3, "HSE06": 7.5, "DD-PBE0": 7.5, "HISS": 7.5, "HSE06, relaxed": 7.5}, "range_in_decades": 0.1, "H's_rate_over_D's": 1.5}}, "notes": ["Its rates, and H's over D's (in r²SCAN), count the other saddle given too, while the barrier and the prefactor beside them are those of r²SCAN's highest alone. A height over it is from single points at both saddles, as the search left them, with spin tested only at a narrow gap. Relaxed HSE06 takes HSE06's."]}, {"hop": "the proton moves to another O", "saddles_on_the_way": 2, "H_moves_Å": [3.75], "film's_change": {"furthest_move": "Zn by 0.91 Å", "move_over_0.5_Å": "1 Zn and 1 O", "bonds_broken": "4 Zn–O", "bonds_made": "2 Zn–O"}, "saddle": {"its_unstable_mode_moves_most": "H", "hydrogen": [{"nearest_O_Å": 1.243, "next_O_Å": 1.25, "between_those_O_Å": 2.46, "nearest_O's_metals": "Zn at 1.95 Å (5 O), In at 2.09 Å (6 O), In at 2.14 Å (6 O)", "Bader_charge_e": 0.6}], "atoms_within_3.5_Å_of_the_moving_H_xyz": "H 0.00 0.00 0.00; O -0.48 -0.08 -1.14; O 0.78 0.28 0.94; Zn 1.45 -0.10 -1.43; Zn 0.00 2.09 0.25; O -1.25 -1.48 0.96; Zn 0.11 -1.21 2.33; O -1.94 1.81 -0.08; O 1.05 1.99 -1.41; In -1.51 -1.90 -1.24; In -2.75 0.03 1.08; In -1.26 1.63 -2.17; O 0.51 -2.47 -1.70; O 2.98 -1.19 -0.85; Hf 1.96 1.17 2.43; O -1.56 0.90 2.87; O 0.69 2.89 1.80", "imaginary_wavenumber_cm⁻¹": 1240}, "end": {"hydrogen_is": "a hydroxyl", "hydrogen": [{"nearest_O_Å": 0.993, "next_O_Å": 1.63, "between_those_O_Å": 2.62, "nearest_O's_metals": "Zn at 2.14 Å (5 O), Hf at 2.17 Å (7 O), Zn at 2.21 Å (5 O)", "Bader_charge_e": 0.61}]}, "end_over_the_start_eV": {"r²SCAN": 0.04, "HSE06": 0.09, "DD-PBE0": 0.09, "HISS": 0.12, "HSE06, relaxed": 0.08}, "barrier_eV": {"r²SCAN": 0.91, "HSE06": 0.94, "DD-PBE0": 0.95, "HISS": 1.05, "HSE06, relaxed": 0.94}, "barrier's_range_across_methods": {"eV": 0.14, "percent_of_their_mean": 14}, "zero-point_change_eV": -0.15, "other_saddles_that_slow_it": [{"over_r²SCAN's_highest_eV": {"r²SCAN": -0.17, "HSE06": -0.21, "DD-PBE0": -0.22, "HISS": -0.33}, "imaginary_wavenumber_cm⁻¹": 421, "zero-point_change_eV": -0.02, "prefactor_THz": {"100 °C": 11.0, "250 °C": 10.0, "400 °C": 10.0}}], "rates": {"100 °C": {"prefactor_THz": 20000.0, "log10_of_the_rate_per_second": {"r²SCAN": 3.0, "HSE06": 3.0, "DD-PBE0": 3.0, "HISS": 2.1, "HSE06, relaxed": 3.0}, "range_in_decades": 0.9, "H's_rate_over_D's": 2.0}, "250 °C": {"prefactor_THz": 3500.0, "log10_of_the_rate_per_second": {"r²SCAN": 5.8, "HSE06": 5.9, "DD-PBE0": 5.8, "HISS": 5.3, "HSE06, relaxed": 5.8}, "range_in_decades": 0.5, "H's_rate_over_D's": 1.6}, "400 °C": {"prefactor_THz": 1600.0, "log10_of_the_rate_per_second": {"r²SCAN": 7.4, "HSE06": 7.4, "DD-PBE0": 7.4, "HISS": 7.1, "HSE06, relaxed": 7.4}, "range_in_decades": 0.3, "H's_rate_over_D's": 1.5}}, "notes": ["Its prefactor is unusually large, as the modes are much softer at the saddle. The harmonic rate may be too high.", "Its rates, and H's over D's (in r²SCAN), count the other saddle given too, while the barrier and the prefactor beside them are those of r²SCAN's highest alone. A height over it is from single points at both saddles, as the search left them, with spin tested only at a narrow gap. Relaxed HSE06 takes HSE06's."]}]}, {"charge": "−1", "start": {"hydrogen_is": "H on metal", "hydrogen": [{"nearest_O_Å": 2.429, "its_metals": "Zn at 1.65 Å (4 O), Zn at 1.78 Å (4 O)", "Bader_charge_e": -0.4}]}, "search": "22 relaxations at neighbouring places, 15 NEBs and 18 saddles", "ionising": "It can give electrons to the conduction band, as it becomes a hydroxyl. In r²SCAN the lowest such way found has its top 1.26 eV over the start. That is only an upper bound, and has no rate, since the band lies well over its true edge at this k-point. That way is lower than any hop that was found at this charge, so in r²SCAN it would probably ionise first.", "hops": [{"hop": "H moves among the metals", "saddles_on_the_way": 2, "H_moves_Å": [5.16], "film's_change": {"furthest_move": "O by 0.53 Å", "move_over_0.5_Å": "1 O"}, "saddle": {"its_unstable_mode_moves_most": "H", "hydrogen": [{"nearest_O_Å": 2.18, "its_metals": "In at 1.76 Å (4 O), Hf at 2.10 Å (6 O)", "Bader_charge_e": -0.44}], "atoms_within_3.5_Å_of_the_moving_H_xyz": "H 0.00 0.00 0.00; In 0.14 0.67 -1.62; Hf 0.09 -0.90 1.90; O -0.57 -2.09 0.27; O 0.62 2.38 -0.36; O -0.48 1.15 2.30; O 1.92 0.02 1.87; O -0.39 -1.04 -2.75; Zn 1.60 2.12 1.47; In -1.19 2.80 0.97; In -1.53 -2.50 -1.60; O -1.98 -1.23 2.41; In 1.12 -3.20 -0.13; O 2.10 0.74 -2.62; O -2.93 1.53 0.93", "imaginary_wavenumber_cm⁻¹": 247}, "end": {"hydrogen_is": "H on metal", "hydrogen": [{"nearest_O_Å": 2.497, "its_metals": "Zn at 1.75 Å (3 O), In at 2.08 Å (5 O)", "Bader_charge_e": -0.47}]}, "end_over_the_start_eV": {"r²SCAN": 0.01, "HSE06": 0.0, "DD-PBE0": 0.0, "HISS": -0.02, "HSE06, relaxed": 0.0}, "barrier_eV": {"r²SCAN": 1.27, "HSE06": 1.2, "DD-PBE0": 1.2, "HISS": 1.15, "HSE06, relaxed": 1.2}, "barrier's_range_across_methods": {"eV": 0.12, "percent_of_their_mean": 10}, "zero-point_change_eV": 0.01, "rates": {"100 °C": {"prefactor_THz": 2.6, "log10_of_the_rate_per_second": {"r²SCAN": -4.7, "HSE06": -3.7, "DD-PBE0": -3.8, "HISS": -3.1, "HSE06, relaxed": -3.8}, "range_in_decades": 1.6, "H's_rate_over_D's": 1.4}, "250 °C": {"prefactor_THz": 2.8, "log10_of_the_rate_per_second": {"r²SCAN": 0.2, "HSE06": 0.9, "DD-PBE0": 0.9, "HISS": 1.4, "HSE06, relaxed": 0.9}, "range_in_decades": 1.1, "H's_rate_over_D's": 1.3}, "400 °C": {"prefactor_THz": 3.0, "log10_of_the_rate_per_second": {"r²SCAN": 3.0, "HSE06": 3.5, "DD-PBE0": 3.5, "HISS": 3.8, "HSE06, relaxed": 3.5}, "range_in_decades": 0.9, "H's_rate_over_D's": 1.3}}}, {"hop": "from H on metal to a hydroxyl", "saddles_on_the_way": 1, "H_moves_Å": [2.08], "film's_change": {"furthest_move": "O by 0.89 Å", "move_over_0.5_Å": "1 O", "bonds_broken": "2 Zn–O"}, "saddle": {"its_unstable_mode_moves_most": "H", "hydrogen": [{"nearest_O_Å": 1.489, "its_metals": "Zn at 1.69 Å (3 O), Zn at 1.69 Å (3 O)", "Bader_charge_e": -0.1}], "atoms_within_3.5_Å_of_the_moving_H_xyz": "H 0.00 0.00 0.00; O -1.14 0.41 -0.87; Zn 1.16 1.21 0.19; Zn 1.00 -1.23 0.59; In -2.46 -0.48 0.53; In -0.38 -0.18 -2.76; O -1.91 1.13 1.79; O 0.14 2.85 -0.26; O 0.17 -3.00 0.40; O 2.87 1.03 -0.96; O 2.40 -2.08 -0.62; In -2.04 2.55 0.17; O 2.57 -0.94 1.86", "imaginary_wavenumber_cm⁻¹": 754}, "end": {"hydrogen_is": "a hydroxyl", "hydrogen": [{"nearest_O_Å": 0.997, "next_O_Å": 2.66, "between_those_O_Å": 2.92, "nearest_O's_metals": "In at 2.15 Å (6 O), In at 2.18 Å (5 O)", "Bader_charge_e": 0.45}], "trapped_electrons": {"of_the_highest_filled_level": "Zn with 3 O has 21% (and gains 0.54 e), Zn with 3 O has 18% (and gains 0.50 e)", "closest_of_those_metals": "Zn–Zn at 2.38 Å, against 2.73 in the perfect film"}}, "end_over_the_start_eV": {"r²SCAN": 0.72, "HSE06": 0.74, "DD-PBE0": 0.75, "HISS": 0.92, "HSE06, relaxed": 0.74}, "barrier_eV": {"r²SCAN": 1.28, "HSE06": 1.38, "DD-PBE0": 1.39, "HISS": 1.57, "HSE06, relaxed": 1.38}, "barrier's_range_across_methods": {"eV": 0.29, "percent_of_their_mean": 21}, "zero-point_change_eV": -0.07, "rates": {"100 °C": {"prefactor_THz": 81.0, "log10_of_the_rate_per_second": {"r²SCAN": -3.3, "HSE06": -4.8, "DD-PBE0": -4.9, "HISS": -7.3, "HSE06, relaxed": -4.7}, "range_in_decades": 3.9, "H's_rate_over_D's": 2.0}, "250 °C": {"prefactor_THz": 48.0, "log10_of_the_rate_per_second": {"r²SCAN": 1.4, "HSE06": 0.4, "DD-PBE0": 0.3, "HISS": -1.4, "HSE06, relaxed": 0.4}, "range_in_decades": 2.8, "H's_rate_over_D's": 1.7}, "400 °C": {"prefactor_THz": 38.0, "log10_of_the_rate_per_second": {"r²SCAN": 4.0, "HSE06": 3.2, "DD-PBE0": 3.2, "HISS": 1.8, "HSE06, relaxed": 3.2}, "range_in_decades": 2.2, "H's_rate_over_D's": 1.5}}}]}], "note_on_the_runs": "A run of rough relaxations has up to four, with the time of all and the steps of the longest.", "run_times": ["rough r²SCAN relaxations of a search, in our DFT code, 11 runs (146 atoms): 173 to 1,037 s each on 4 vCPUs (AMD EPYC, Intel Xeon).", "rough r²SCAN bands, with their saddles and descents, in our DFT code, 39 runs (146 atoms): 400 to 5,916 s each on 4 vCPUs (AMD EPYC, Intel Xeon).", "r²SCAN saddle search and single point, in our DFT code, 6 runs (146 atoms): 241 to 737 s each on 8 vCPUs (AMD EPYC, Intel Xeon).", "single points in HSE06, DD-PBE0, HISS, with the search for lower states, in our DFT code, 10 runs (146 atoms): 41 to 86 s each on one H100.", "HSE06 saddle search and single point, in our DFT code, 5 runs (146 atoms): 29 to 52 s each on one H100.", "r²SCAN relaxation and single point, in our DFT code, 5 runs (146 atoms): 225 to 385 s each on 8 vCPUs (AMD EPYC, Intel Xeon).", "HSE06 relaxation and single point, in our DFT code, 5 runs (146 atoms): 25 to 33 s each on one H100.", "the whole cell's rough r²SCAN force constants, by finite differences, in our DFT code, 8 runs (146 atoms): 146 to 171 s each on one H100.", "single points in r²SCAN, HSE06, DD-PBE0, HISS, with the search for lower states, in our DFT code, 3 runs (146 atoms): 45 to 68 s each on one H100."]}